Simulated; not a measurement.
{"material": "Fm-3m TiC(100) on Fm-3m Ac(100)", "family": "joints between two conductors", "design": {"substrate": "Ac", "film": "TiC", "fit": 1}, "method": "One abrupt interface between two stoichiometric slabs in vacuum, at 0 K, with the film strained to the substrate. Indices are on the axes of each space group's standard setting. Each crystal was relaxed beforehand in r²SCAN+rVV10 in VASP. The learned potential PET-MAD ranked its faces and endings, and with D3 chose the arrangement, and but for magnetic metals and some other magnets set the film's thinning and inner displacements and each slab's far face, which DFT holds as they are. r²SCAN+rVV10 in our DFT code (PAW, 480 eV, dipole correction) relaxed up to 6 Å on each side of the interface, and the same atoms of each slab alone, for up to three pairs of endings. The values are those of the pair with the highest work of separation less the cost of its two cuts, which is the potential's less what the bare slabs gain in DFT.", "check_against_measurements": {"summary": "The works were compared with published values for 30 pairs. The 6 pairs of solid elements, whose values rest on estimated surface energies, were 0.27 J/m² off (root mean square), but the 24 of a metal on a carbide, nitride or boride, mostly measured as liquid drops and then raised by 28% (the median by which the solid metals' calculated surface energies exceed their liquids' measured surface tensions), were 1.3 J/m² too high on average, and their differences hardly beat predicting none (1.15 against 1.26 J/m²). The work functions of 41 faces, nearly all of elements, were 0.31 eV off, and 0.11 eV too low on average. Works between other compounds, and the distance, are unchecked. About a fifth of the library was added after this comparison: most of its magnets, ordered alloys and semimetals, every crystal of over 24 atoms, and those with Pr, Nd or a noble gas.", "properties": {"work of separation": {"bar": "missed, with an error in a change of 1.18 J/m², against a bar of 0.45 and 1.44 for predicting no change", "least_change_taken_as_resolved": "1.45 J/m²"}, "contact potential": {"bar": "missed, with an error in a change of 0.41 eV, against a bar of 0.30 and 0.82 for predicting no change", "least_change_taken_as_resolved": "0.45 eV"}}}, "warnings": ["Nothing tests how far the two crystals would react in time, or whether this interface could be grown. Other faces, endings or oxygen contents can give very different values."], "substrate": {"formula": "Ac", "space_group": "Fm-3m", "lattice_lengths_A": [5.657, 5.657, 5.657], "face": "(100)", "cells_in_the_ending": 1, "outer_planes_before_relaxing": "Ac, Ac at 2.8 Å", "bare_work_function_eV": 2.64}, "film": {"formula": "TiC", "space_group": "Fm-3m", "lattice_lengths_A": [4.326, 4.326, 4.326], "face": "(100)", "cells_in_the_ending": 1, "outer_planes_before_relaxing": "TiC, TiC at 2.2 Å", "on_the_relaxed_bare_face": "each element's outermost atom lies at a depth of 0.0 Å for C and 0.1 Å for Ti", "note": "The lattice lengths are the unstrained crystal's, and the bare levels the strained film's.", "bare_work_function_eV": 4.66}, "fit": "8 cells of TiC(100) on 5 of Ac(100), with [010] along [01-3], in 80.0 Å² and 121 atoms; the film is strained by +3.4% and +3.4% in the plane and −1.4% along its normal", "values": {"work_of_separation_J_per_m2": 1.87, "shortest_distance_across_A": 2.7, "contact_potential_eV": 2.02}, "standard_errors": {}, "definitions": {"work_of_separation_J_per_m2": "The energy to part the interface into two relaxed slabs, with the film still strained.", "shortest_distance_across_A": "The shortest distance between an atom of the substrate and one of the film.", "contact_potential_eV": "The film's work function less the substrate's, on the bare faces that join."}, "search": ["the learned potential PET-MAD, with D3's dispersion, relaxed 32 placings, and has a work of separation of 2.40 J/m² for this one", "TiC ends, before relaxing and in one cell of its face, in TiC, TiC at 2.2 Å"], "other_endings": [], "bonding": "shortest distance across 2.70 Å (C–Ac, the film's atom first); contacts within 1.17 times their covalent radii and 0.7 Å of both atoms' shortest: C–Ac 11.2 per nm² at 2.70–3.31 Å, Ti–Ac 8.7 per nm² at 3.01–3.45 Å", "structure": {"cell_A": [[4.0, 8.0, 0.0], [-8.0, 4.0, 0.0], [0.0, 0.0, 38.4]], "symbols": "Ac Ac Ac Ac Ac Ac Ac Ac Ac Ac Ac Ac Ac Ac Ac Ac Ac Ac Ac Ac Ac Ac Ac Ac Ac Ti C Ti C Ti C Ti C Ti C Ti C Ti C Ti C Ti C Ti C Ti C Ti C Ti C Ti C Ti C Ti C Ti C Ti C Ti C Ti C Ti C Ti C Ti C Ti C Ti C Ti C Ti C Ti C Ti C Ti C Ti C Ti C Ti C Ti C Ti C Ti C Ti C Ti C Ti C Ti C Ti C Ti C Ti C Ti C Ti C Ti C Ti C Ti C", "substrate_atoms": 25, "positions_from_the_learned_potential_A": [[-4.0, 4.01, 7.11], [-2.0, 6.01, 9.72], [-4.0, 4.0, 12.4], [-2.0, 6.0, 15.14], [-4.2, 4.02, 18.1], [-4.0, 8.01, 7.11], [-2.0, 10.01, 9.72], [-4.0, 8.0, 12.4], [-1.99, 9.97, 15.08], [-3.95, 8.22, 18.09], [-0.0, 0.01, 7.11], [-6.0, 6.01, 9.72], [0.0, 0.0, 12.4], [-5.94, 6.04, 15.09], [-0.0, 0.02, 17.9], [-0.0, 4.01, 7.11], [2.0, 6.01, 9.72], [-0.0, 4.0, 12.4], [1.96, 5.96, 15.07], [-0.07, 3.8, 18.08], [-0.0, 8.01, 7.11], [-2.0, 2.01, 9.72], [0.0, 8.0, 12.4], [-2.03, 2.02, 15.08], [0.21, 7.87, 18.07], [-2.02, 6.08, 31.2], [-4.02, 7.08, 31.29], [-4.02, 7.08, 29.14], [-2.02, 6.08, 29.16], [-2.02, 6.08, 27.02], [-4.02, 7.08, 27.03], [-4.03, 7.08, 24.91], [-2.02, 6.08, 24.89], [-2.02, 6.08, 22.83], [-4.03, 7.07, 22.77], [-4.02, 7.0, 20.8], [-2.02, 6.09, 20.59], [-4.02, 2.08, 31.2], [-6.02, 3.08, 31.29], [-6.02, 3.08, 29.14], [-4.02, 2.08, 29.16], [-4.02, 2.08, 27.02], [-6.02, 3.08, 27.03], [-6.03, 3.08, 24.9], [-4.02, 2.08, 24.88], [-4.02, 2.08, 22.79], [-6.03, 3.07, 22.74], [-6.04, 3.04, 20.73], [-4.02, 2.09, 20.45], [-1.02, 3.08, 31.2], [-3.02, 4.08, 31.29], [-3.02, 4.08, 29.14], [-1.02, 3.08, 29.16], [-1.02, 3.08, 27.02], [-3.02, 4.08, 27.03], [-3.02, 4.07, 24.91], [-1.01, 3.08, 24.89], [-0.99, 3.07, 22.79], [-3.01, 4.07, 22.77], [-2.95, 4.08, 20.8], [-0.99, 3.11, 20.57], [1.98, 4.08, 31.2], [-0.02, 5.08, 31.29], [-0.02, 5.08, 29.14], [1.98, 4.08, 29.16], [1.98, 4.08, 27.02], [-0.02, 5.08, 27.03], [-0.01, 5.08, 24.91], [1.98, 4.08, 24.88], [1.98, 4.08, 22.79], [-0.01, 5.09, 22.76], [-0.02, 5.15, 20.79], [1.98, 4.07, 20.44], [0.98, 7.08, 31.2], [-1.02, 8.08, 31.29], [-1.02, 8.08, 29.14], [0.98, 7.08, 29.16], [0.98, 7.08, 27.02], [-1.02, 8.08, 27.03], [-1.02, 8.09, 24.91], [0.98, 7.08, 24.89], [0.99, 7.11, 22.79], [-1.03, 8.09, 22.76], [-1.1, 8.09, 20.79], [0.95, 7.11, 20.57], [-0.02, 0.08, 31.2], [-2.02, 1.08, 31.29], [-2.02, 1.08, 29.14], [-0.02, 0.08, 29.16], [-0.02, 0.08, 27.02], [-2.02, 1.08, 27.03], [-2.01, 1.08, 24.9], [-0.02, 0.08, 24.88], [-0.03, 0.08, 22.77], [-2.02, 1.09, 22.73], [-2.01, 1.13, 20.71], [-0.02, 0.08, 20.54], [-5.02, 5.08, 31.2], [0.98, 2.08, 31.29], [0.98, 2.08, 29.14], [-5.02, 5.08, 29.16], [-5.02, 5.08, 27.02], [0.98, 2.08, 27.03], [0.98, 2.07, 24.9], [-5.02, 5.07, 24.89], [-5.03, 5.05, 22.8], [0.99, 2.08, 22.73], [1.02, 2.06, 20.72], [-4.99, 5.04, 20.57], [-3.02, 9.08, 31.2], [2.98, 6.08, 31.29], [2.98, 6.08, 29.14], [-3.02, 9.08, 29.16], [-3.02, 9.08, 27.02], [2.98, 6.08, 27.03], [2.98, 6.09, 24.9], [-3.03, 9.08, 24.89], [-3.05, 9.09, 22.79], [2.97, 6.08, 22.73], [2.93, 6.09, 20.72], [-3.06, 9.06, 20.57]], "relaxed_positions_A": [[-4.0, 4.01, 7.11], [-2.0, 6.01, 9.72], [-4.0, 4.0, 12.4], [-1.99, 6.0, 15.07], [-4.2, 4.03, 18.09], [-4.0, 8.01, 7.11], [-2.0, 10.01, 9.72], [-4.0, 8.0, 12.4], [-2.01, 9.99, 15.13], [-3.94, 8.22, 18.08], [-0.0, 0.01, 7.11], [-6.0, 6.01, 9.72], [0.0, 0.0, 12.4], [-5.99, 6.0, 15.15], [0.01, 0.01, 17.9], [-0.0, 4.01, 7.11], [2.0, 6.01, 9.72], [0.0, 4.0, 12.4], [2.0, 5.99, 15.14], [-0.08, 3.8, 18.06], [-0.0, 8.01, 7.11], [-2.0, 2.01, 9.72], [0.0, 8.0, 12.4], [-2.01, 2.0, 15.16], [0.22, 7.89, 18.06], [-2.02, 6.08, 31.24], [-4.02, 7.08, 31.33], [-4.02, 7.08, 29.19], [-2.02, 6.08, 29.2], [-2.02, 6.08, 27.07], [-4.02, 7.08, 27.07], [-4.03, 7.08, 24.96], [-2.02, 6.08, 24.93], [-2.02, 6.08, 22.87], [-4.03, 7.06, 22.82], [-4.03, 7.02, 20.84], [-2.02, 6.09, 20.62], [-4.02, 2.08, 31.24], [-6.02, 3.08, 31.33], [-6.02, 3.08, 29.19], [-4.02, 2.08, 29.2], [-4.02, 2.08, 27.07], [-6.02, 3.08, 27.07], [-6.03, 3.08, 24.95], [-4.02, 2.08, 24.92], [-4.02, 2.08, 22.84], [-6.03, 3.06, 22.78], [-6.04, 3.03, 20.76], [-4.02, 2.08, 20.53], [-1.02, 3.08, 31.24], [-3.02, 4.08, 31.33], [-3.02, 4.08, 29.19], [-1.02, 3.08, 29.2], [-1.02, 3.08, 27.07], [-3.02, 4.08, 27.07], [-3.02, 4.07, 24.96], [-1.02, 3.08, 24.93], [-1.0, 3.08, 22.84], [-3.01, 4.07, 22.82], [-2.96, 4.08, 20.84], [-0.99, 3.11, 20.59], [1.98, 4.08, 31.24], [-0.02, 5.08, 31.33], [-0.02, 5.08, 29.19], [1.98, 4.08, 29.2], [1.98, 4.08, 27.07], [-0.02, 5.08, 27.07], [-0.02, 5.08, 24.96], [1.98, 4.08, 24.92], [1.98, 4.08, 22.84], [-0.01, 5.1, 22.81], [-0.02, 5.14, 20.83], [1.98, 4.07, 20.53], [0.98, 7.08, 31.24], [-1.02, 8.08, 31.33], [-1.02, 8.08, 29.19], [0.98, 7.08, 29.2], [0.98, 7.08, 27.07], [-1.02, 8.08, 27.07], [-1.02, 8.09, 24.96], [0.98, 7.09, 24.93], [0.98, 7.11, 22.84], [-1.04, 8.09, 22.81], [-1.08, 8.09, 20.83], [0.95, 7.11, 20.59], [-0.02, 0.08, 31.24], [-2.02, 1.08, 31.33], [-2.02, 1.08, 29.19], [-0.02, 0.08, 29.2], [-0.02, 0.08, 27.07], [-2.02, 1.08, 27.07], [-2.01, 1.08, 24.95], [-0.02, 0.08, 24.92], [-0.02, 0.08, 22.81], [-2.02, 1.1, 22.77], [-2.0, 1.13, 20.75], [-0.02, 0.08, 20.6], [-5.02, 5.08, 31.24], [0.98, 2.08, 31.33], [0.98, 2.08, 29.19], [-5.02, 5.08, 29.2], [-5.02, 5.08, 27.07], [0.98, 2.08, 27.07], [0.98, 2.07, 24.95], [-5.03, 5.07, 24.93], [-5.03, 5.06, 22.84], [0.99, 2.08, 22.78], [1.03, 2.05, 20.76], [-4.99, 5.04, 20.6], [-3.02, 9.08, 31.24], [2.98, 6.08, 31.33], [2.98, 6.08, 29.19], [-3.02, 9.08, 29.2], [-3.02, 9.08, 27.07], [2.98, 6.08, 27.07], [2.98, 6.09, 24.95], [-3.03, 9.08, 24.93], [-3.05, 9.09, 22.84], [2.96, 6.08, 22.77], [2.93, 6.09, 20.75], [-3.06, 9.05, 20.59]], "largest_force_eV_per_A": 0.031}, "run_times": ["structure search with the learned potential PET-MAD and D3 (121 atoms): 109 s on 16 vCPUs (AMD EPYC).", "r²SCAN+rVV10 relaxation of a slab in our DFT code, 2 runs (25 to 121 atoms): 105 to 1,053 s each on 16 vCPUs (Intel Xeon).", "r²SCAN+rVV10 single point of a slab in our DFT code, 2 runs (25 to 121 atoms): 71 to 1,888 s each on 16 vCPUs (AMD EPYC, Intel Xeon).", "r²SCAN+rVV10 relaxation of a slab in our DFT code (96 atoms): 57 s on 16 vCPUs (Intel Xeon).", "r²SCAN+rVV10 single point of a slab in our DFT code (96 atoms): 35 s on 16 vCPUs (Intel Xeon)."]}